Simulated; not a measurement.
{"film": "amorphous InGaZnO₄", "defect": "one added H", "method": "Plane-wave PAW DFT in VASP 6.6.1, with the potentials In_d, Ga_d_GW, Zn, O and H, at 450 eV, in a periodic amorphous cell of about 72 metal atoms, made self-consistent at the one k-point (¼, ¼, ¼). Each run begins with a rough one in PBEsol, which in a charged cell gives a BRMIX warning, as it starts from neutral atoms. Every run is a single point at a structure that r²SCAN relaxed in our DFT code, in a cell that a learned potential had quenched. A defect's structure is a minimum from a search about one site. It needn't be the lowest there, nor its charge the stable one. The cell has one defect for about 100 O, and a uniform background cancels any charge. Its O are matched to the perfect film's by the least movement, which also names any vacant site, and a distance from the defect is from the nearest of that site and its H. r²SCAN and LAK are meta-GGAs, and HSE06 is a screened hybrid. A hyperfine coupling, as ESR or ENDOR sees it, is between the cell's one unpaired electron and a nucleus, with the atoms at rest, scalar relativity and no spin–orbit coupling. It has an isotropic (Fermi contact) part and a dipolar one, and its principal values include both. The core's polarisation is included for O, and left out for the metals. The nuclear g-factors are 5.586 for ¹H, −0.758 for ¹⁷O, 1.231 for ¹¹⁵In, 1.344 for ⁶⁹Ga and 0.350 for ⁶⁷Zn, from PySCF's table. An atom's spin is that within its own sphere, so the atoms' spins add up to less than one, and H's small sphere holds only about 37% of a neutral H atom's. The spread is the share of the atoms over which the spin lies, by the participation ratio of their spins' sizes. The pattern's standard deviation is that in field of all the ESR lines together, resolved splittings included, from the couplings of all the cell's In, Ga and H, taken as those isotopes, over all directions, at a g of 2 and in a much greater field. It isn't one line's width, and where one nucleus gives most of it, ESR may see separate lines. In, Ga and Zn count as bonded to O within 2.65, 2.35 and 2.5 Å, and to H within 2.45, 2.2 and 2.25, and H to O within 1.3.", "film's_making": "The film is modelled by 8 cubic, periodic and stoichiometric cells of 168 atoms, with no surface and no hydrogen of their own. A learned potential cooled each from a melt, at 10 K/ps from 1,900 to 700 K, at no pressure. r²SCAN relaxed the cells to zero pressure, though a cube keeps a shear stress of about 1 GPa, and aged them: it put a vacancy (neutral, and +2) or a proton at each O, or a hydride beside each metal atom, relaxed, undid that and relaxed again, and kept any form that was over 0.04 eV lower with no O–O or metal–metal bond. A wider search can still find lower ones. A sputtered or ALD film isn't made so, and its structure may differ.", "known_errors": "Such a form is almost never the stable one, and many sites have none. Of about 2,100, 99% lay over the mean of the two neighbouring charges in HSE06, and a neutral H atom by 1.7 to 3.2 eV. In eight small radicals in r²SCAN, each element's largest principal values were on average within 3% of those of PySCF with all electrons. In another, whose spin lies in a p orbital of O, r²SCAN's isotropic part there was 50% too large, and HSE06's 4%. At a Zn with spin in its d shell, the core's term that is left out can exceed the isotropic coupling. In six defects' cells in r²SCAN, four k-points moved the largest isotropic coupling by at most 3%, though in three the gap closed, so a larger cell, which wasn't tried, might not hold the electron so. LAK's and HSE06's values are at r²SCAN's structure, and would differ at their own. No second code has repeated a film.", "lab_check": "Against the largest principal values at ten nuclei, of interstitial Zn in ZnSe, H in CaF₂, muonium in MgO and the radicals ZnH, GaO and InO, HSE06's median miss was 5%, with eight within 30%, which passes our bars of 15% and three quarters. r²SCAN's was 5%, and LAK's 6%. But the only Ga and In among them, in GaO and InO, were 46 and 68% too small in HSE06, 30 and 44% in r²SCAN, and 10 and 12% in LAK. We found no measured coupling of a vacancy, or in a film.", "series": "Hyperfine couplings: added H atoms in amorphous InGaZnO₄", "cell": {"name": "cell 4, site 122", "atoms_with_no_defect": "In24 Ga24 Zn24 O96", "side_Å": 12.96, "film's_density_g/cm³": 5.84}, "charge": "0", "hydrogen_is": "H on metal", "electrons": "one fewer than O²⁻, OH⁻, H⁻ and H₂ need, as with a neutral H atom or a hole on O", "energy_over_the_mean_of_the_two_neighbouring_charges'_forms_(at_−1,_the_one_that_was_searched_as_H⁻_on_metal)_in_HSE06_in_dft,_which_is_positive_if_this_form_is_never_the_stable_one_eV": 2.16, "spin's_spread": {"r²SCAN": 0.039, "LAK": 0.041, "HSE06": 0.033}, "atom_with_the_most_spin_in_its_sphere": {"r²SCAN": "H 168", "LAK": "H 168", "HSE06": "H 168"}, "nuclei,_which_are_any_H_and_the_atoms_with_the_most_spin_or_contact_density": [{"nucleus": "¹H of atom 168", "neighbours_(and_how_many_O_each_metal_has)": "Zn at 1.76 Å (4 O); nearest O at 2.40 and 2.43 Å", "spin_in_s,_p_and_d": {"r²SCAN": "0.240 0.001 0.000", "LAK": "0.237 0.000 0.000", "HSE06": "0.265 0.000 0.000"}, "isotropic_coupling_MHz": {"r²SCAN": 930, "LAK": 911, "HSE06": 1011}, "principal_values_MHz": {"r²SCAN": [928, 930, 931], "LAK": [909, 912, 912], "HSE06": [1009, 1012, 1012]}}, {"nucleus": "¹⁷O of atom 115", "neighbours_(and_how_many_O_each_metal_has)": "Zn at 1.85 Å (4 O), Zn at 1.98 Å (4 O), Zn at 2.00 Å (4 O), In at 2.26 Å (6 O)", "from_the_defect_Å": 2.45, "in_the_perfect_film": "Zn at 1.85 Å (4 O), Zn at 1.99 Å (4 O), Zn at 2.00 Å (4 O), In at 2.24 Å (6 O)", "moved_from_there_Å": 0.11, "spin_in_s,_p_and_d": {"r²SCAN": "0.003 0.082 0.000", "LAK": "0.003 0.088 0.000", "HSE06": "0.004 0.077 0.000"}, "isotropic_coupling_MHz": {"r²SCAN": -26.0, "HSE06": -24.1}, "principal_values_MHz": {"r²SCAN": [-10.1, -10.1, -57.6], "LAK": [-13.9, -14.1, -61.8], "HSE06": [-9.0, -9.1, -54.3]}}, {"nucleus": "¹⁷O of atom 124", "neighbours_(and_how_many_O_each_metal_has)": "Ga at 1.86 Å (4 O), Zn at 1.91 Å (4 O), Ga at 1.93 Å (5 O)", "from_the_defect_Å": 2.43, "in_the_perfect_film": "Ga at 1.84 Å (4 O), Zn at 1.89 Å (4 O), Ga at 1.93 Å (5 O)", "moved_from_there_Å": 0.11, "spin_in_s,_p_and_d": {"r²SCAN": "0.003 0.080 0.000", "LAK": "0.003 0.083 0.000", "HSE06": "0.004 0.079 0.000"}, "isotropic_coupling_MHz": {"r²SCAN": -25.5, "HSE06": -24.2}, "principal_values_MHz": {"r²SCAN": [-9.8, -10.0, -56.8], "LAK": [-13.3, -13.4, -59.0], "HSE06": [-8.4, -8.5, -55.7]}}, {"nucleus": "⁶⁷Zn of atom 55", "neighbours": "O at 1.91, 1.95, 1.98 and 2.02 Å; H at 1.76 Å; nearest metal Zn at 2.89 Å", "from_the_defect_Å": 1.76, "in_the_perfect_film": "O at 1.89, 1.95, 1.96 and 1.99 Å; nearest metal Zn at 2.90 Å", "moved_from_there_Å": 0.19, "spin_in_s,_p_and_d": {"r²SCAN": "-0.013 -0.007 0.083", "LAK": "-0.014 -0.010 0.091", "HSE06": "-0.012 -0.004 0.070"}, "isotropic_coupling_MHz": {"r²SCAN": -57.2, "LAK": -57.4, "HSE06": -52.7}, "principal_values_MHz": {"r²SCAN": [-39.3, -59.5, -72.7], "LAK": [-38.2, -59.7, -74.2], "HSE06": [-35.6, -55.6, -66.7]}}, {"nucleus": "⁶⁷Zn of atom 70", "neighbours": "O at 1.95, 2.00, 2.11, 2.16 and 2.17 Å; nearest metal In at 3.16 Å", "from_the_defect_Å": 4.5, "in_the_perfect_film": "O at 1.95, 2.02, 2.13, 2.16 and 2.18 Å; nearest metal In at 3.16 Å", "moved_from_there_Å": 0.02, "spin_in_s,_p_and_d": {"r²SCAN": "-0.001 0.001 0.008", "LAK": "-0.001 0.001 0.008", "HSE06": "0.000 0.002 0.004"}, "isotropic_coupling_MHz": {"r²SCAN": -3.5, "LAK": -3.2, "HSE06": -2.3}, "principal_values_MHz": {"r²SCAN": [-1.1, -4.1, -5.3], "LAK": [-0.7, -3.8, -5.1], "HSE06": [-0.7, -2.9, -3.4]}}, {"nucleus": "¹¹⁵In of atom 3", "neighbours": "O at 2.16, 2.18, 2.18, 2.24, 2.24 and 2.26 Å; nearest metal Ga at 2.97 Å", "from_the_defect_Å": 2.87, "in_the_perfect_film": "O at 2.17, 2.18, 2.18, 2.23, 2.24 and 2.25 Å; nearest metal Zn at 2.97 Å", "moved_from_there_Å": 0.05, "spin_in_s,_p_and_d": {"r²SCAN": "-0.001 -0.002 -0.001", "LAK": "-0.002 -0.002 -0.001", "HSE06": "-0.002 -0.002 -0.001"}, "isotropic_coupling_MHz": {"r²SCAN": -37.0, "LAK": -41.8, "HSE06": -37.1}, "principal_values_MHz": {"r²SCAN": [-36.6, -37.0, -37.4], "LAK": [-41.3, -42.0, -42.2], "HSE06": [-36.7, -36.9, -37.7]}}, {"nucleus": "¹¹⁵In of atom 0", "neighbours": "O at 2.05, 2.11, 2.12, 2.27 and 2.33 Å; nearest metal Zn at 3.10 Å", "from_the_defect_Å": 2.47, "in_the_perfect_film": "O at 2.05, 2.11, 2.11, 2.25 and 2.32 Å; nearest metal Zn at 3.12 Å", "moved_from_there_Å": 0.08, "spin_in_s,_p_and_d": {"r²SCAN": "-0.003 -0.001 0.003", "LAK": "-0.004 -0.001 0.003", "HSE06": "-0.004 -0.001 0.003"}, "isotropic_coupling_MHz": {"r²SCAN": -97, "LAK": -90, "HSE06": -96}, "principal_values_MHz": {"r²SCAN": [-90, -99, -102], "LAK": [-83, -92, -95], "HSE06": [-89, -99, -101]}}, {"nucleus": "⁶⁷Zn of atom 59", "neighbours": "O at 1.89, 1.90 and 1.92 Å; nearest metal Zn at 2.89 Å", "from_the_defect_Å": 2.37, "in_the_perfect_film": "O at 1.87, 1.90 and 1.91 Å; nearest metal Zn at 2.94 Å", "moved_from_there_Å": 0.06, "spin_in_s,_p_and_d": {"r²SCAN": "-0.003 -0.003 0.007", "LAK": "-0.003 -0.003 0.007", "HSE06": "-0.004 -0.003 0.006"}, "isotropic_coupling_MHz": {"r²SCAN": -14.6, "LAK": -13.7, "HSE06": -15.4}, "principal_values_MHz": {"r²SCAN": [-13.7, -14.0, -16.1], "LAK": [-12.8, -13.2, -15.1], "HSE06": [-14.5, -15.0, -16.8]}}], "ESR_pattern's_standard_deviation_mT": {"whole": {"r²SCAN": 19.8, "LAK": 19.3, "HSE06": 21.0}, "without_the_nucleus_that_adds_most": {"r²SCAN": 10.8, "LAK": 10.4, "HSE06": 10.8}}, "run_times": ["r²SCAN single point with spin, and hyperfine couplings, in VASP (169 atoms): 2,222 s on 16 vCPUs (AMD EPYC).", "LAK single point with spin, and hyperfine couplings, in VASP (169 atoms): 2,779 s on 16 vCPUs (Intel Xeon).", "HSE06 single point with spin, and hyperfine couplings, in VASP (169 atoms): 3,720 s on 32 vCPUs (AMD EPYC)."]}